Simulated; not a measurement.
{"formula": "Na3MnSc3Se8", "space_group": "R-3m", "property": "orbital make-up of the electronic states", "method": {"name": "r²SCAN, with Löwdin's projections of the states", "program": "our DFT code", "known_error": "In our tests on 61 crystals, our DFT code and VASP agreed within 0.05 eV on a centre and 1 point on a share nine times in ten, but another choice of orbitals often changes a share by 10 to 60% of itself, and typically moves a centre by 0.1 eV, or by 0.3 for an early metal's d and 0.7 for a metal's p."}, "notes": ["Our DFT code projects the states on free atoms' orbitals, made orthogonal by Löwdin's method, and our own script averages over energy, so counts and shares are approximate.", "A shell's centre is the mean energy of the middle 80% of its filled states, over all its element's atoms, and its marks are the means around their 10% and 90% points. Its count includes its share of the bonds, so a formally empty shell has one too.", "Energies are from the valence-band top, and states are counted down to −12 eV, or −17 for Sc 3d and Se 4p. A shell may have gaps between its marks, so its centre is a mean and needn't be a level. Weight in a distant band can pull a mark far out, and the centre too.", "The shares of the highest filled and the lowest empty state are means over any states that are degenerate with them. Those within 0.3 eV can differ, since a flatter band nearby can outweigh that state.", "The rest of the states lies in shells that aren't named, such as most elements' outer s, or in no orbital, as between the atoms. Most metals' empty p shells aren't projected on, so their neighbours' counts and shares take in part of that weight.", "The d shell of Sc is wide enough to take in part of the neighbours' states, so its weight in the filled states can be too high.", "These states are calculated without spin–orbit coupling, which would split Se 4p.", "The remaining notes are on the crystal's structure and ground state.", "r²SCAN can choose the wrong magnetic order, or give one to a crystal that really has none."], "caution": "The crystal's structure or ground state is in some doubt; see the notes after the results.", "structure": {"cell": {"a": 7.698, "c": 20.907}, "sites": [["Na", "9d", 0.5, 0, 0.5], ["Mn", "3a", 0, 0, 0], ["Sc", "9e", 0.5, 0, 0], ["Se", "6c", 0, 0, 0.2601], ["Se", "18h", 0.1579, 0.8421, 0.0698]], "relaxed_in": "r²SCAN", "starting_structure": "a calculated one from the Alexandria database"}, "values": {"filled_shells": {"Mn 3d": {"electrons_per_atom": 5.3, "centre_eV": -3.42, "lower_mark_eV": -4.3, "upper_mark_eV": -2.1}, "Sc 3d": {"electrons_per_atom": 1.6, "centre_eV": null, "lower_mark_eV": null, "upper_mark_eV": -1.3}, "Se 4p": {"electrons_per_atom": 4.8, "centre_eV": -2.28, "lower_mark_eV": -3.8, "upper_mark_eV": -0.9}}, "shares_within_0.3_eV_of_the_valence_band_top_percent": {"Se 4p": 95, "Sc 3d": 3, "Mn 3d": 1, "the rest": 2}, "shares_within_0.3_eV_of_the_conduction_band_bottom_percent": {"Se 4p": 61, "Mn 3d": 27, "Sc 3d": 8, "the rest": 4}, "shares_of_the_highest_filled_state_percent": {"Se 4p": 99, "the rest": 1}, "shares_of_the_lowest_empty_state_percent": {"Se 4p": 57, "Mn 3d": 32, "Sc 3d": 6, "the rest": 6}}, "ground_state": {"method": "r²SCAN", "program": "our DFT code", "energy_above_hull_meV_per_atom": 38, "magnetic_order": "antiferromagnetic"}, "notes_on_the_results": {"notes": ["Part of Sc 3d lies far down, among the s bands, which pull its lower mark down to −8.5 eV, and can pull its centre too, which comes out at −2.51 eV, so neither is given as a value.", "The remaining notes are on the crystal's structure and ground state.", "Calculated moments can open a gap as narrow as this crystal's in one that is really a metal, as r²SCAN's do in TaSe₂, though a real gap may also be wider."]}, "run_times": {"this_property": ["Our DFT code, r²SCAN single point with density of states (30 atoms, 48 k-points, 280-point k-mesh for the density of states, spin-polarised): 4.6 min on 16 vCPUs (Intel Xeon)."]}}